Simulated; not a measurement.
{"formula": "TiIrGa5", "space_group": "P4/mmm", "property": "orbital make-up of the electronic states", "method": {"name": "r²SCAN, with Löwdin's projections of the states", "program": "our DFT code", "known_error": "In our tests on 61 crystals, our DFT code and VASP agreed within 0.05 eV on a centre and 1 point on a share nine times in ten, but another choice of orbitals often changes a share by 10 to 60% of itself, and typically moves a centre by 0.1 eV, or by 0.3 for an early metal's d and 0.7 for a metal's p."}, "notes": ["Our DFT code projects the states on free atoms' orbitals, made orthogonal by Löwdin's method, and our own script averages over energy, so counts and shares are approximate.", "A shell's centre is the mean energy of the middle 80% of its filled states, over all its element's atoms, and its marks are the means around their 10% and 90% points. Its count includes its share of the bonds, so a formally empty shell has one too.", "Energies are from the Fermi level, and states are counted down to −12 eV, or −17 for Ti 3d, Ga 4s and Ga 4p. A shell may have gaps between its marks, so its centre is a mean and needn't be a level. Weight in a distant band can pull a mark far out, and the centre too.", "Densities of states are of both spins, and are converged to about 5%, except beside narrow peaks and in dips. Those at the Fermi level are averaged over about 0.1 eV, so beside a steep edge they take in its tail.", "The rest of the states lies in shells that aren't named, such as most elements' outer s, or in no orbital, as between the atoms. Most metals' empty p shells aren't projected on, so their neighbours' counts and shares take in part of that weight.", "These states are calculated without spin–orbit coupling, which would split Ir 5d."], "structure": {"cell": {"a": 4.171, "c": 6.502}, "sites": [["Ti", "1a", 0, 0, 0], ["Ir", "1b", 0, 0, 0.5], ["Ga", "1c", 0.5, 0.5, 0], ["Ga", "4i", 0, 0.5, 0.2852]], "relaxed_in": "r²SCAN", "starting_structure": "a calculated one from the Alexandria database"}, "values": {"filled_shells": {"Ti 3d": {"electrons_per_atom": 3.0, "centre_eV": -2.15, "lower_mark_eV": -5.8, "upper_mark_eV": -0.3}, "Ir 5d": {"electrons_per_atom": 8.1, "centre_eV": -3.64, "lower_mark_eV": -6.0, "upper_mark_eV": -1.6}, "Ga 4s": {"electrons_per_atom": 1.0, "centre_eV": -7.28, "lower_mark_eV": -10.6, "upper_mark_eV": -2.9}, "Ga 4p": {"electrons_per_atom": 2.1, "centre_eV": -4.48, "lower_mark_eV": -9.2, "upper_mark_eV": -1.1}}, "states_at_the_fermi_level_per_eV_per_atom": 0.39, "mean_states_per_eV_per_atom_in_ranges_from_the_fermi_level": {"−1.5 to 0 eV": 0.35, "−0.3 to 0 eV": 0.35, "0 to 0.3 eV": 0.46, "0 to 1.5 eV": 0.61}, "shares_at_the_fermi_level_percent": {"Ti 3d": 43, "Ga 4p": 31, "Ga 4s": 11, "Ir 5d": 11, "the rest": 4}, "states_at_the_fermi_level_per_eV_per_atom_of_its_element": {"Ti 3d": 1.18, "Ir 5d": 0.3, "Ga 4s": 0.06, "Ga 4p": 0.17}}, "ground_state": {"method": "r²SCAN", "program": "our DFT code", "energy_above_hull_meV_per_atom": 43, "magnetic_order": "none"}, "notes_on_the_results": {"notes": ["Within 1.5 eV of the Fermi level the density of states, per eV and atom and averaged over about 0.1 eV, is highest (0.83) at +0.70 eV. Within 1.5 eV of the Fermi level it is lowest (0.32) at −0.30 eV."]}, "run_times": {"this_property": ["Our DFT code, r²SCAN single point with density of states (7 atoms, 486 k-points, 2,560-point k-mesh for the density of states): 33 s on 4 vCPUs (AMD EPYC)."]}}